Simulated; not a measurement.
{"formula": "CrHf3Se6", "space_group": "R-3", "property": "relaxed structure and formation energy", "method": {"name": "r²SCAN", "program": "dft", "known_error": "On magnetic metals in our tests, it missed measured formation enthalpies by 0.08 eV per atom and volumes by 2% on average. Its competing phases and elements may have used any of our builds. Put on one zero, their energies agreed within 0.13 meV per atom in nine of ten, but about one magnetic run in fifty ended in another state."}, "notes": ["A learned potential took the relaxation's first steps, and DFT finished it. No distortion of lower symmetry was looked for, except any that an order of spins or orbitals brings, so the crystal may be unstable against one.", "The values with spin–orbit coupling rest on a further run, with no atom moved and the spins started along c. All the others leave it out.", "The hull is built from a list of measured and predicted phases of these elements, in the same method. Most of those were relaxed by a learned potential and then loosely by DFT, which in a few left the potential's cell as it was.", "In our tests the cohesive energies of 22 transition metals missed by 0.4 eV per atom on average, and a compound carries its elements' errors in proportion.", "The states at the Fermi level are averaged over about 0.1 eV.", "A label such as Hf1 counts that element's sites, in the structure's order.", "Our list of phases has no other structure of this formula, so none was compared.", "Without a U, r²SCAN can turn an insulating sulfide or selenide with moments into a metal, as r²SCAN did GaV₄S₈ in our tests, though most such metals had no gap in HSE06 either.", "r²SCAN can give a metal moments that are too large, or that the real one lacks, and can choose the wrong order.", "r²SCAN puts the magnetic metals Cr, Fe and Co too low in energy beside many of their compounds, so this crystal's energy above the hull may be too high."], "structure": {"cell": {"a": 6.457, "c": 19.231}, "sites": [["Cr", "3a", 0, 0, 0], ["Hf", "3b", 0, 0, 0.5], ["Hf", "6c", 0, 0, 0.1691], ["Se", "18f", 0.0015, 0.3331, 0.5835]], "relaxed_in": "r²SCAN", "before_relaxation": {"source": "a calculated one from the Alexandria database", "space_group": "R-3", "cell": {"a": 6.43, "c": 19.03}, "sites": [["Cr", "3a", 0, 0, 0], ["Hf", "3b", 0, 0, 0.5], ["Hf", "6c", 0, 0, 0.1678], ["Se", "18f", 0.0001, 0.3324, 0.586]]}}, "values": {"formation_energy_eV_per_atom": -1.356, "energy_above_hull_meV_per_atom": 43, "cohesive_energy_eV_per_atom": 5.13, "band_gap_eV": 0.0, "states_at_fermi_level_per_eV_per_atom": 0.29, "unenhanced_sommerfeld_coefficient_mJ_per_K2_per_mol_of_atoms": 0.67, "density_g_per_cm3": 7.62, "volume_Å3_per_atom": 23.14, "magnetic_order": "antiferromagnetic", "kind_of_order_is_decided_in_this_method": true, "net_moment_μB_per_formula_unit": 0.0, "formation_energy_with_spin_orbit_eV_per_atom": -1.353, "band_gap_with_spin_orbit_eV": 0.0, "states_at_fermi_level_with_spin_orbit_per_eV_per_atom": 0.29, "dimensions_of_bonding": 3, "is_polar": false, "nearest_neighbours_Å": {"Hf–Se": 2.67, "Cr–Se": 2.68}, "neighbours": {"Cr": "6 Se at 2.68 Å and 2 Hf at 3.25 Å [CrSe₆ octahedron]", "Hf1": "6 Se at 2.68 Å [HfSe₆ octahedron]", "Hf2": "6 Se (3 at 2.67 and 3 at 2.71 Å) and 1 Cr at 3.25 Å [HfSe₆ octahedron]", "Se": "3 Hf (1 at 2.67, 1 at 2.68 and 1 at 2.71 Å) and 1 Cr at 2.68 Å"}, "shortest_distances_of_other_pairs_Å": {"Hf–Hf": 3.73}, "lowest_mixture_of_other_formulas": [{"formula": "HfSe2", "space_group": "P-3m1", "share_of_atoms": 0.9, "formation_energy_eV_per_atom": -1.554, "structure_is_from": "the Materials Project"}, {"formula": "Cr", "share_of_atoms": 0.1}], "energy_above_that_mixture_meV_per_atom": 43}, "notes_on_the_results": {"notes": ["Through its 6 Se, Cr shares faces with 2 Hf, and corners with 12 Hf. Through its 6 Se, Hf1 shares edges with 6 Hf, and corners with 6 Cr. Through its 6 Se, Hf2 shares a face with 1 Cr, edges with 6 Hf, and corners with 3 Cr.", "The formation energy is relative to antiferromagnetic bcc Cr, hcp Hf and trigonal Se.", "Its electrons could fill whole bands, but these overlap the next by at least 0.96 eV."]}, "run_times": {"relaxation_and_ground_state": ["The learned potential PET-OMat, first guess at the structure, which DFT may not use (10 atoms): 9 s on 4 vCPUs (AMD EPYC).", "r²SCAN single point, 2 runs (10 atoms, spin-polarised): 12 s (50 k-points) and 16 s (98 k-points, light settings) on 4 vCPUs (AMD EPYC).", "r²SCAN single point, 11 runs (spin-polarised): from 9 s (20 atoms, 49 k-points, light settings) to 46 s (20 atoms, 242 k-points) on 16 vCPUs, summing to 4.4 min.", "r²SCAN relaxation (10 atoms, 200 k-points, spin-polarised, 7 steps): 25 s on 16 vCPUs (AMD EPYC).", "r²SCAN single point with band energies (20 atoms, 242 k-points, bands at 98 k-points, spin-polarised): 93 s on 16 vCPUs (AMD EPYC).", "r²SCAN single point with density of states (20 atoms, 49 k-points, 392-point k-mesh for the density of states, spin-polarised): 40 s on 16 vCPUs (AMD EPYC).", "r²SCAN+SOC single point with density of states (20 atoms, 49 k-points, 392-point k-mesh for the density of states): 2.0 min on 16 vCPUs (AMD EPYC).", "Together these used 2.4 vCPU-hours."]}}